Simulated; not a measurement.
{"material": "amorphous Ge₃₉Se₄₀Te₂₁", "family": "infrared chalcogenide glasses", "design": {"base": "Te", "second": "Ge", "second_percent": 39, "third": "Se", "third_percent": 40, "fourth": null, "fourth_percent": 0}, "nominal_atomic_percent": {"Ge": 39.0, "Se": 40.0, "Te": 21.0}, "method": "One cell of this glass, which learned potentials quenched from the melt and DFT then relaxed. One cell's values scatter about the glass's. The melts were cooled under a load, which was chosen to bring six trial glasses near their measured densities. So fast a quench leaves more disorder than a real glass has, and the composition may really crystallise or unmix. VASP then calculated the cells in r²SCAN+rVV10 at one k-point, without spin. A cell counts as relaxed if no force is over 0.15 eV/Å. A learned potential proposes how the ions follow a strain or a field, and directions in which it slides are pinned. That can leave one cell's modulus a fifth too high. The moduli are Voigt's averages, an upper bound. Neighbours are counted within 0.4 Å of the sum of their covalent radii but not across four-membered rings, and their means are over the atoms. The mean bond length averages each kind of bond's median. The formation energy is from the elements' crystals and molecules, whose runs had their own cutoff and k-meshes, with no correction. The electrons' responses are plain r²SCAN's. The spectrum is of independent electrons on a finer mesh, with the empty bands raised by HSE06's shift. Tauc's line is fitted where α is 100,000 to 400,000 per cm. The index is at 1550 nm, from that spectrum alone. The index leaves out the defects' absorption, below the Tauc gap or under 0.25 eV in r²SCAN. A nearly gapless cell's index can be a fifth from the others'.", "check_against_measurements": {"summary": "Against measurements on chalcogenide films and glasses, this method's mean error, and its root-mean-square error in a change, were: density 3% low and 4% (32 cases, and 1 with no value); Young's modulus 14% low and 20% (32 cases); index 7% high and 11% (18 cases); dielectric constant κ 4% high and 24% (8 cases, and 2 with no value); Tauc gap 22% low and 29% (27 cases). Over amorphous materials of all sorts, they were 1% high and 2% for 50 bond lengths, and 1% high and 13% for 53 coordination numbers. Between like materials the Tauc gap did no better than predicting no change. There were too few cases to judge dielectric constant κ. No formation energy or thermal conductivity was compared.", "properties": {"density": {"bar": "met", "least_change_taken_as_resolved": "10%"}, "Young's modulus": {"bar": "missed, with an error in a change of 20%, against a bar of 13% and 44% for predicting no change", "least_change_taken_as_resolved": "22%"}, "refractive index": {"bar": "missed, with an error in a change of 11%, against a bar of 3.5% and 22% for predicting no change", "least_change_taken_as_resolved": "13%"}, "mean bond length": {"bar": "missed, with an error in a change of 2.7% among films, against a bar of 2% and 22% for predicting no change", "least_change_taken_as_resolved": "4%"}, "mean coordination number": {"bar": "missed, with an error in a change of 13% (15% among films), against a bar of 10% and 69% for predicting no change", "least_change_taken_as_resolved": "17%"}}, "failed": {"Tauc gap, between like materials": "an error in a change of 29%, against a bar of 9% and 24% for predicting no change"}}, "atoms_in_the_cell": {"Ge": 39, "Se": 40, "Te": 21}, "density_g_per_cm3": 4.799, "youngs_modulus_gpa": 21.554, "mean_coordination": 2.72, "mean_bond_length_angstrom": 2.489, "formation_energy_ev_per_atom": -0.1, "bulk_modulus_gpa": 17.796, "shear_modulus_gpa": 8.302, "failures": [], "structure_from_the_learned_potential": {"cubic_cell_side_angstrom": 14.401, "positions_angstrom": {"Ge": [[7.965, 5.616, 11.412], [2.324, 11.984, 0.09], [7.249, 3.947, 5.128], [6.553, 12.956, 1.604], [2.285, 6.753, 5.907], [7.798, 0.597, 6.035], [2.975, 10.804, 6.672], [4.724, 2.78, 7.193], [9.028, 6.753, 0.4], [11.559, 9.851, 14.148], [7.218, 12.935, 10.772], [2.622, 14.335, 0.876], [1.832, 6.884, 1.538], [12.735, 1.869, 9.79], [10.985, 13.524, 10.999], [2.058, 0.031, 7.787], [13.91, 11.365, 12.608], [7.036, 8.873, 9.523], [8.018, 10.03, 0.634], [1.317, 6.475, 12.415], [13.774, 8.511, 7.205], [3.93, 6.188, 0.464], [10.442, 3.885, 10.557], [0.728, 5.577, 8.924], [0.61, 13.928, 10.079], [10.701, 10.296, 3.232], [10.335, 13.959, 3.961], [1.692, 8.995, 9.811], [1.597, 3.235, 8.712], [12.87, 13.561, 1.17], [13.623, 4.711, 2.765], [11.635, 6.334, 2.836], [4.972, 0.437, 12.709], [10.834, 2.795, 4.227], [4.414, 12.833, 4.356], [5.214, 5.057, 4.25], [9.859, 11.003, 8.958], [3.653, 10.094, 1.136], [8.542, 1.913, 13.026]], "Se": [[6.335, 6.62, 10.037], [11.591, 3.516, 8.496], [10.484, 1.054, 5.892], [8.103, 3.236, 10.7], [12.928, 14.252, 8.612], [1.987, 12.018, 12.189], [5.514, 9.22, 7.709], [13.959, 5.707, 10.976], [1.11, 12.603, 6.404], [1.234, 9.116, 5.805], [9.151, 8.78, 8.439], [2.663, 6.984, 8.873], [10.236, 6.196, 11.002], [13.153, 3.182, 4.58], [1.998, 9.028, 2.484], [13.779, 6.118, 7.029], [1.454, 5.557, 3.487], [1.104, 2.047, 6.763], [10.773, 11.026, 11.104], [10.141, 11.484, 1.052], [2.769, 1.196, 13.258], [3.51, 3.817, 5.392], [7.183, 1.885, 4.012], [3.872, 3.4, 9.331], [6.932, 3.56, 7.443], [0.64, 2.12, 10.608], [6.194, 2.186, 13.658], [2.981, 10.83, 9.139], [13.773, 9.327, 9.404], [7.232, 5.585, 13.675], [11.736, 9.158, 6.135], [5.42, 0.078, 10.391], [8.658, 13.838, 12.522], [0.004, 6.599, 0.019], [9.405, 8.621, 13.347], [1.859, 8.786, 12.154], [5.29, 10.99, 2.711], [14.355, 11.508, 0.76], [8.284, 12.791, 8.645], [13.074, 13.721, 12.445]], "Te": [[0.508, 0.92, 2.164], [8.194, 12.664, 4.572], [1.75, 12.556, 3.905], [4.645, 0.46, 2.477], [11.606, 11.529, 7.074], [11.656, 2.233, 12.125], [3.359, 4.919, 12.668], [14.369, 3.236, 0.669], [4.6, 0.187, 6.867], [5.187, 8.385, 14.239], [8.431, 8.08, 2.551], [5.077, 4.284, 1.792], [10.942, 5.075, 0.581], [4.74, 7.636, 4.374], [5.233, 12.465, 13.706], [10.419, 1.378, 2.055], [6.438, 10.52, 11.48], [9.591, 5.025, 4.833], [7.048, 8.262, 5.867], [12.617, 8.738, 2.072], [12.497, 12.526, 3.796]]}}, "structure_relaxed_by_dft": {"cubic_cell_side_angstrom": 14.423, "positions_angstrom": {"Ge": [[7.911, 5.669, 11.332], [2.323, 11.952, 0.278], [7.191, 3.826, 5.063], [6.612, 13.165, 1.651], [2.267, 6.974, 5.947], [7.653, 0.484, 6.125], [2.764, 11.322, 6.62], [4.652, 2.698, 7.21], [9.049, 6.677, 0.276], [11.538, 9.81, 14.158], [7.192, 12.993, 10.76], [2.588, 14.314, 0.853], [1.803, 6.907, 1.499], [12.751, 1.87, 9.937], [11.362, 13.669, 11.264], [2.167, 14.397, 8.305], [14.151, 11.35, 12.52], [7.033, 9.016, 9.492], [7.951, 9.924, 0.545], [1.31, 6.551, 12.345], [13.866, 8.695, 7.175], [3.877, 6.152, 0.434], [10.4, 3.886, 10.507], [0.77, 5.65, 8.854], [1.278, 14.154, 11.269], [10.638, 10.232, 3.229], [10.358, 13.844, 4.024], [1.899, 9.083, 9.68], [1.514, 3.265, 8.823], [12.896, 13.412, 1.174], [13.593, 4.606, 2.653], [11.579, 6.193, 2.736], [4.872, 0.401, 12.556], [10.902, 2.675, 4.245], [4.294, 12.843, 4.24], [5.139, 4.988, 4.289], [9.955, 11.118, 9.052], [3.746, 10.108, 1.194], [8.281, 2.065, 12.975]], "Se": [[6.314, 6.758, 9.979], [11.671, 3.5, 8.54], [10.616, 0.944, 5.9], [8.022, 3.31, 10.587], [12.681, 14.11, 9.104], [2.225, 11.912, 12.249], [5.586, 9.361, 7.602], [13.962, 6.017, 10.853], [0.885, 12.762, 7.068], [1.264, 9.352, 5.772], [9.233, 8.873, 8.596], [2.769, 7.016, 8.708], [10.197, 6.202, 10.941], [13.2, 3.188, 4.585], [2.096, 9.026, 2.54], [13.897, 6.272, 6.934], [1.279, 5.614, 3.423], [0.947, 1.838, 7.084], [11.058, 11.122, 11.118], [10.048, 11.408, 1.035], [2.594, 1.13, 13.066], [3.392, 3.848, 5.51], [7.205, 1.713, 4.007], [3.817, 3.275, 9.39], [6.866, 3.542, 7.397], [0.458, 2.527, 10.829], [5.848, 2.342, 13.39], [3.378, 10.773, 9.066], [14.008, 9.55, 9.356], [7.22, 5.52, 13.599], [11.766, 9.285, 6.208], [5.281, 14.363, 10.244], [8.488, 14.058, 12.473], [0.013, 6.761, 14.346], [9.399, 8.567, 13.249], [2.066, 8.785, 12.026], [5.491, 11.022, 2.643], [14.383, 11.311, 0.643], [8.333, 12.852, 8.673], [13.586, 13.848, 12.709]], "Te": [[0.482, 0.683, 2.24], [8.138, 12.6, 4.63], [1.788, 12.369, 3.462], [4.621, 0.576, 2.437], [11.622, 11.672, 7.113], [11.52, 2.341, 12.229], [3.308, 4.922, 12.628], [14.222, 2.973, 0.655], [4.633, 0.142, 6.673], [5.145, 8.36, 14.249], [8.402, 7.946, 2.448], [5.055, 4.258, 1.786], [10.959, 4.995, 0.436], [4.878, 7.608, 4.454], [5.29, 12.57, 13.771], [10.499, 1.212, 2.084], [6.476, 10.57, 11.528], [9.539, 4.898, 4.727], [7.199, 8.192, 5.907], [12.558, 8.648, 2.078], [12.533, 12.362, 3.779]]}}, "run_times": ["melt and quench on a learned NEP in LAMMPS, and an anneal on PET-MAD-S 1.6, 6 runs (100 atoms): 1,011 to 1,357 s each on 4 vCPUs (AMD EPYC, Intel Xeon).", "r²SCAN+rVV10 relaxation in VASP, 6 runs (100 atoms): 500 to 824 s each on 16 vCPUs (AMD EPYC, Intel Xeon).", "r²SCAN response to a field in VASP, 4 runs (100 atoms): 1,568 to 3,337 s each on 16 vCPUs (AMD EPYC, Intel Xeon).", "r²SCAN+rVV10 force constants in VASP, 4 runs (100 atoms): 409 to 766 s each on 16 vCPUs (AMD EPYC, Intel Xeon).", "r²SCAN+rVV10 elastic constants in VASP, 6 runs (100 atoms): 538 to 846 s each on 16 vCPUs (AMD EPYC, Intel Xeon).", "HSE06 levels in VASP, 4 runs (100 atoms): 243 to 286 s each on 16 vCPUs (AMD EPYC).", "r²SCAN optical spectrum in VASP, 4 runs (100 atoms): 351 to 716 s each on 16 vCPUs (AMD EPYC, Intel Xeon)."]}